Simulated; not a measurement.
{"material": "TiN(001) on MoN(0001) (δ-MoN structure)", "family": "metal films on conducting carbides and nitrides", "design": {"metal": "TiN(001)", "substrate": "MoN(0001)"}, "interface": "TiN(001) on MoN(0001) (δ-MoN structure)", "metal_structure": "rock salt", "model": "A clean film on a clean face, at 0 K. It is strained to a common cell with at least six of its atoms to a layer, and never to a smaller one or a multiple of that, even where the two lattices match, so it usually meets the face at many different sites. The work of adhesion is the work to part them, or twice the metal's surface energy if that is less. The contact angle follows from it by the Young–Dupré equation.", "method": "r²SCAN+rVV10 with PAW at 450 eV, in the DFT code. The learned potential PET-MAD searched for the face's reconstruction and the film's placing, and DFT relaxed the lowest that it found, with the ceramic's lower half held and the film's outer layers rigid. There is no dipole correction. Each material's crystal and surface energy, and an insulator's band edges, were calculated once beforehand, and aren't among this design's timed runs.", "check_against_measurements": {"summary": "The work of adhesion was compared with published wetting, mostly read at second hand (Samsonov 1980, Xiao 1996, Nicholas 1998, Frage 2002, and others). Nearly all is of liquid drops, whose works were divided by 0.78, the median ratio of the liquids' measured tensions to the calculated surface energies. Only six pairs on these crystals were scored, too few for a verdict. Changes between Ag, Cu, Co and Ni on TiN were 0.89 J/m² off, against 1.68 for predicting none. The one change of substrate was 2.7 J/m² off, against a single doubtful angle for Co on ZrN, so the least change is supported only for a change of metal. On TiN and TiC, Ag, Cu, Co and Sn came out 0.5 to 1.2 J/m² too high. Pairs that reacted in the laboratory or were disputed were left out, though some are allowed here, such as Co on TiC. The angle was not scored, and the height is unchecked. Those six are all on the rock salt structure. Two that were found later, Cu on Mo₂C and Ag on Ti₂SnC, were missed by 0.1 and 0.2 J/m². The second was calculated to wet fully, so its value is just twice silver's surface energy. The other structures are unchecked, as are films of Sb, Bi and compounds.", "properties": {"work of adhesion": {"bar": "missed, with an error in a change of 1.30 J/m² where at most 0.45 was allowed, on 4 independent changes where 8 were needed", "least_change_taken_as_resolved": "1.5 J/m²"}}}, "warnings": ["The film is perfectly ordered, and none of its elements is let gather at a face. Its contact angle is only formal."], "caution": "Some of these results are doubtful; see the notes after them.", "work_of_adhesion_J_per_m2": 2.41, "work_to_part_J_per_m2": 2.41, "work_to_part_before_sides_relax_J_per_m2": 4.59, "work_to_part_by_PET_MAD_J_per_m2": 1.34, "given_back_as_sides_relax_J_per_m2": {"film": 1.84, "ceramic": 0.34}, "contact_angle_degrees": 69, "metal_surface_energy_J_per_m2": 1.78, "ceramic_surface_energy_mean_of_both_faces_J_per_m2": 2.77, "first_layer_above_highest_ceramic_atom_angstrom": 1.9, "first_layer_to_nearest_ceramic_atom": {"N–N": {"least_angstrom": 2.37, "mean_angstrom": 2.71, "film_atoms": 10, "film_atoms_near_the_least": 7, "near_means_within_angstrom": 0.35}, "N–Mo": {"least_angstrom": 3.21, "mean_angstrom": 3.48, "film_atoms": 10, "film_atoms_near_the_least": 7, "near_means_within_angstrom": 0.35}, "Ti–N": {"least_angstrom": 1.93, "mean_angstrom": 2.39, "film_atoms": 10, "film_atoms_near_the_least": 7, "near_means_within_angstrom": 0.35}, "Ti–Mo": {"least_angstrom": 2.87, "mean_angstrom": 3.2, "film_atoms": 10, "film_atoms_near_the_least": 5, "near_means_within_angstrom": 0.35}}, "in_the_top_angstrom_of_a_cell_of_the_bare_face": "2 N", "area_angstrom2": 85.1, "film_principal_strains": [-0.0046, -0.0421], "angle_as_laid_between_film_shortest_in_plane_bond_and_face_shortest_repeat_degrees": 13.9, "k_mesh": [5, 2, 1], "crystals": ["MoN is indexed in P63mc, with a = 5.723 Å, c = 5.630 Å, as DFT relaxed it. It started from the Crystallography Open Database's entry 1532798, which PET-MAD relaxed first."], "structure_relaxed_by_PET_MAD": {"cell_angstrom": [[5.723, 0.0, 0.0], [-2.862, 14.87, 0.0], [0.0, 0.0, 30.298]], "elements": ["N", "N", "N", "N", "N", "N", "N", "N", "N", "Mo", "Mo", "Mo", "Mo", "Mo", "Mo", "Mo", "Mo", "Mo", "Mo", "Mo", "Mo", "N", "N", "N", "N", "N", "N", "N", "N", "N", "N", "N", "N", "Mo", "Mo", "Mo", "Mo", "Mo", "Mo", "Mo", "Mo", "Mo", "Mo", "Mo", "Mo", "N", "N", "N", "N", "N", "N", "N", "N", "N", "N", "N", "N", "Mo", "Mo", "Mo", "Mo", "Mo", "Mo", "Mo", "Mo", "Mo", "Mo", "Mo", "Mo", "N", "N", "N", "N", "N", "N", "N", "N", "N", "N", "N", "N", "Mo", "Mo", "Mo", "Mo", "Mo", "Mo", "Mo", "Mo", "Mo", "Mo", "Mo", "Mo", "N", "N", "N", "Ti", "Ti", "Ti", "Ti", "Ti", "Ti", "Ti", "Ti", "Ti", "Ti", "N", "N", "N", "N", "N", "N", "N", "N", "N", "N", "Ti", "Ti", "Ti", "Ti", "Ti", "Ti", "Ti", "Ti", "Ti", "Ti", "N", "N", "N", "N", "N", "N", "N", "N", "N", "N", "Ti", "Ti", "Ti", "Ti", "Ti", "Ti", "Ti", "Ti", "Ti", "Ti", "N", "N", "N", "N", "N", "N", "N", "N", "N", "N", "Ti", "Ti", "Ti", "Ti", "Ti", "Ti", "Ti", "Ti", "Ti", "Ti", "N", "N", "N", "N", "N", "N", "N", "N", "N", "N"], "positions_angstrom": [[2.853, 3.297, 5.509], [-0.009, 8.253, 5.509], [2.853, 13.21, 5.509], [1.432, 0.835, 5.507], [4.294, 5.792, 5.507], [1.432, 10.748, 5.507], [1.422, 5.79, 5.5], [-1.439, 10.746, 5.5], [4.284, 0.833, 5.5], [5.722, -0.0, 6.669], [2.86, 4.956, 6.669], [-0.001, 9.913, 6.669], [4.248, 2.454, 6.607], [1.387, 7.411, 6.607], [-1.475, 12.368, 6.607], [1.474, 2.451, 6.612], [-1.388, 7.408, 6.612], [1.474, 12.365, 6.612], [2.859, 0.045, 6.61], [-0.003, 5.002, 6.61], [2.859, 9.958, 6.61], [0.003, 3.298, 7.914], [2.865, 8.255, 7.914], [0.003, 13.212, 7.914], [1.44, 0.82, 8.093], [4.302, 5.777, 8.093], [1.44, 10.734, 8.093], [4.271, 0.84, 8.061], [1.409, 5.797, 8.061], [-1.452, 10.754, 8.061], [2.863, 3.303, 8.106], [0.001, 8.26, 8.106], [2.863, 13.216, 8.106], [5.654, 0.058, 9.484], [2.792, 5.015, 9.484], [-0.07, 9.971, 9.484], [1.321, 2.517, 9.449], [4.182, 7.473, 9.449], [1.321, 12.43, 9.449], [0.048, 4.83, 9.457], [2.91, 9.787, 9.457], [0.048, 14.743, 9.457], [4.413, 2.506, 9.453], [1.551, 7.462, 9.453], [-1.311, 12.419, 9.453], [2.862, 1.652, 10.747], [-0.0, 6.609, 10.747], [2.862, 11.566, 10.747], [4.292, 4.131, 10.925], [1.43, 9.088, 10.925], [-1.432, 14.044, 10.925], [0.0, 1.651, 10.925], [2.862, 6.608, 10.925], [0.0, 11.565, 10.925], [1.432, 4.131, 10.925], [-1.43, 9.088, 10.925], [1.432, 14.044, 10.925], [-2.831, 14.79, 12.349], [2.896, 4.858, 12.312], [0.036, 9.837, 12.333], [4.189, 2.454, 12.295], [1.319, 7.425, 12.26], [-1.537, 12.382, 12.305], [1.526, 2.457, 12.303], [-1.326, 7.426, 12.267], [1.517, 12.376, 12.279], [2.822, 0.116, 12.294], [-0.032, 5.074, 12.249], [2.827, 10.042, 12.267], [0.001, 3.306, 13.689], [2.864, 8.296, 13.63], [-0.015, 13.227, 13.725], [1.421, 0.846, 13.787], [4.282, 5.803, 13.683], [1.415, 10.753, 13.753], [4.31, 0.835, 13.732], [1.454, 5.793, 13.64], [-1.402, 10.748, 13.723], [2.84, 3.483, 16.226], [0.004, 8.149, 16.148], [2.814, 13.217, 16.292], [5.729, 0.065, 15.152], [2.878, 5.064, 15.033], [0.018, 9.932, 15.123], [1.441, 2.555, 15.049], [-1.409, 7.469, 14.939], [1.464, 12.433, 15.005], [-0.01, 4.969, 15.015], [2.875, 9.913, 15.048], [2.864, 0.011, 15.118], [4.282, 2.537, 15.062], [1.455, 7.452, 14.973], [-1.417, 12.391, 15.118], [4.22, 0.903, 16.312], [1.338, 5.821, 16.238], [-1.508, 10.668, 16.312], [4.088, 7.241, 18.434], [4.086, 10.254, 18.262], [4.061, 13.226, 17.967], [4.096, 16.183, 18.395], [4.135, 19.164, 17.698], [6.907, 7.227, 17.864], [6.944, 10.218, 18.408], [1.268, 13.168, 17.851], [1.239, 16.125, 18.288], [1.229, 19.085, 17.852], [2.632, 8.714, 18.362], [2.648, 11.721, 18.482], [2.663, 14.662, 18.508], [2.669, 17.667, 18.353], [5.514, 5.741, 18.407], [5.513, 8.751, 18.526], [5.549, 11.762, 18.443], [5.516, 14.634, 18.381], [5.526, 17.609, 18.508], [2.692, 5.727, 18.418], [2.645, 5.72, 20.47], [2.643, 8.709, 20.529], [2.662, 11.731, 20.531], [2.656, 14.654, 20.539], [2.659, 17.681, 20.503], [5.54, 5.73, 20.47], [5.529, 8.714, 20.557], [5.524, 11.732, 20.511], [5.528, 14.652, 20.526], [5.528, 17.673, 20.527], [4.087, 7.22, 20.48], [4.089, 10.226, 20.506], [4.094, 13.189, 20.529], [4.092, 16.166, 20.478], [4.093, 19.134, 20.549], [6.954, 7.22, 20.527], [6.954, 10.22, 20.491], [1.231, 13.194, 20.559], [1.235, 16.16, 20.505], [1.233, 19.136, 20.528], [4.094, 7.239, 22.686], [4.094, 10.213, 22.686], [4.094, 13.187, 22.686], [4.094, 16.161, 22.686], [4.094, 19.135, 22.686], [6.956, 7.239, 22.686], [6.956, 10.213, 22.686], [1.232, 13.187, 22.686], [1.232, 16.161, 22.686], [1.232, 19.135, 22.686], [2.663, 8.726, 22.686], [2.663, 11.7, 22.686], [2.663, 14.674, 22.686], [2.663, 17.648, 22.686], [5.525, 5.752, 22.686], [5.525, 8.726, 22.686], [5.525, 11.7, 22.686], [5.525, 14.674, 22.686], [5.525, 17.648, 22.686], [2.663, 5.752, 22.686], [2.663, 5.752, 24.798], [2.663, 8.726, 24.798], [2.663, 11.7, 24.798], [2.663, 14.674, 24.798], [2.663, 17.648, 24.798], [5.525, 5.752, 24.798], [5.525, 8.726, 24.798], [5.525, 11.7, 24.798], [5.525, 14.674, 24.798], [5.525, 17.648, 24.798], [4.094, 7.239, 24.798], [4.094, 10.213, 24.798], [4.094, 13.187, 24.798], [4.094, 16.161, 24.798], [4.094, 19.135, 24.798], [6.956, 7.239, 24.798], [6.956, 10.213, 24.798], [1.232, 13.187, 24.798], [1.232, 16.161, 24.798], [1.232, 19.135, 24.798]]}, "structure_relaxed_by_DFT": {"cell_angstrom": [[5.723, 0.0, 0.0], [-2.862, 14.87, 0.0], [0.0, 0.0, 30.298]], "elements": ["N", "N", "N", "N", "N", "N", "N", "N", "N", "Mo", "Mo", "Mo", "Mo", "Mo", "Mo", "Mo", "Mo", "Mo", "Mo", "Mo", "Mo", "N", "N", "N", "N", "N", "N", "N", "N", "N", "N", "N", "N", "Mo", "Mo", "Mo", "Mo", "Mo", "Mo", "Mo", "Mo", "Mo", "Mo", "Mo", "Mo", "N", "N", "N", "N", "N", "N", "N", "N", "N", "N", "N", "N", "Mo", "Mo", "Mo", "Mo", "Mo", "Mo", "Mo", "Mo", "Mo", "Mo", "Mo", "Mo", "N", "N", "N", "N", "N", "N", "N", "N", "N", "N", "N", "N", "Mo", "Mo", "Mo", "Mo", "Mo", "Mo", "Mo", "Mo", "Mo", "Mo", "Mo", "Mo", "N", "N", "N", "Ti", "Ti", "Ti", "Ti", "Ti", "Ti", "Ti", "Ti", "Ti", "Ti", "N", "N", "N", "N", "N", "N", "N", "N", "N", "N", "Ti", "Ti", "Ti", "Ti", "Ti", "Ti", "Ti", "Ti", "Ti", "Ti", "N", "N", "N", "N", "N", "N", "N", "N", "N", "N", "Ti", "Ti", "Ti", "Ti", "Ti", "Ti", "Ti", "Ti", "Ti", "Ti", "N", "N", "N", "N", "N", "N", "N", "N", "N", "N", "Ti", "Ti", "Ti", "Ti", "Ti", "Ti", "Ti", "Ti", "Ti", "Ti", "N", "N", "N", "N", "N", "N", "N", "N", "N", "N"], "positions_angstrom": [[2.853, 3.297, 5.509], [-0.009, 8.253, 5.509], [2.853, 13.21, 5.509], [1.432, 0.835, 5.507], [4.294, 5.792, 5.507], [1.432, 10.748, 5.507], [1.422, 5.79, 5.5], [-1.439, 10.746, 5.5], [4.284, 0.833, 5.5], [5.722, -0.0, 6.669], [2.86, 4.956, 6.669], [-0.001, 9.913, 6.669], [4.248, 2.454, 6.607], [1.387, 7.411, 6.607], [-1.475, 12.368, 6.607], [1.474, 2.451, 6.612], [-1.388, 7.408, 6.612], [1.474, 12.365, 6.612], [2.859, 0.045, 6.61], [-0.003, 5.002, 6.61], [2.859, 9.958, 6.61], [0.003, 3.298, 7.914], [2.865, 8.255, 7.914], [0.003, 13.212, 7.914], [1.44, 0.82, 8.093], [4.302, 5.777, 8.093], [1.44, 10.734, 8.093], [4.271, 0.84, 8.061], [1.409, 5.797, 8.061], [-1.452, 10.754, 8.061], [2.863, 3.303, 8.106], [0.001, 8.26, 8.106], [2.863, 13.216, 8.106], [5.654, 0.058, 9.484], [2.792, 5.015, 9.484], [-0.07, 9.971, 9.484], [1.321, 2.517, 9.449], [4.182, 7.473, 9.449], [1.321, 12.43, 9.449], [0.048, 4.83, 9.457], [2.91, 9.787, 9.457], [0.048, 14.743, 9.457], [4.413, 2.506, 9.453], [1.551, 7.462, 9.453], [-1.311, 12.419, 9.453], [2.862, 1.652, 10.747], [0.0, 6.609, 10.747], [2.862, 11.566, 10.747], [4.292, 4.131, 10.925], [1.43, 9.088, 10.925], [-1.432, 14.044, 10.925], [0.0, 1.651, 10.925], [2.862, 6.608, 10.925], [0.0, 11.565, 10.925], [1.432, 4.131, 10.925], [-1.43, 9.088, 10.925], [1.432, 14.044, 10.925], [-2.854, 14.851, 12.299], [2.87, 4.88, 12.286], [0.015, 9.879, 12.303], [4.236, 2.409, 12.279], [1.337, 7.397, 12.239], [-1.503, 12.352, 12.292], [1.472, 2.41, 12.274], [-1.335, 7.406, 12.258], [1.488, 12.345, 12.261], [2.868, 0.127, 12.31], [0.019, 5.083, 12.258], [2.88, 10.057, 12.275], [0.015, 3.317, 13.699], [2.906, 8.3, 13.617], [0.004, 13.258, 13.726], [1.43, 0.869, 13.803], [4.291, 5.822, 13.697], [1.458, 10.77, 13.754], [4.308, 0.862, 13.756], [1.455, 5.785, 13.644], [-1.375, 10.779, 13.735], [2.892, 3.546, 16.25], [0.145, 8.218, 16.089], [2.864, 13.248, 16.303], [5.733, 0.089, 15.124], [2.894, 5.095, 15.02], [0.075, 9.968, 15.088], [1.511, 2.595, 15.056], [-1.365, 7.51, 14.961], [1.516, 12.485, 15.0], [-0.009, 4.977, 15.02], [2.925, 9.903, 15.036], [2.878, 0.046, 15.127], [4.296, 2.566, 15.076], [1.51, 7.447, 14.915], [-1.406, 12.417, 15.098], [4.286, 0.92, 16.298], [1.332, 5.82, 16.244], [-1.453, 10.692, 16.275], [3.978, 7.225, 18.339], [4.03, 10.218, 18.128], [4.003, 13.206, 18.001], [4.048, 16.168, 18.243], [4.129, 19.143, 17.662], [6.793, 7.218, 17.762], [6.893, 10.197, 18.315], [1.231, 13.146, 17.776], [1.181, 16.136, 18.208], [1.189, 19.076, 17.85], [2.551, 8.682, 18.293], [2.593, 11.687, 18.415], [2.613, 14.666, 18.473], [2.652, 17.667, 18.305], [5.472, 5.732, 18.365], [5.429, 8.724, 18.448], [5.51, 11.756, 18.379], [5.485, 14.629, 18.317], [5.483, 17.602, 18.458], [2.639, 5.716, 18.396], [2.598, 5.71, 20.399], [2.589, 8.7, 20.42], [2.617, 11.709, 20.434], [2.614, 14.654, 20.438], [2.623, 17.673, 20.406], [5.489, 5.721, 20.364], [5.469, 8.705, 20.444], [5.479, 11.721, 20.399], [5.485, 14.641, 20.425], [5.475, 17.654, 20.433], [4.034, 7.211, 20.408], [4.037, 10.206, 20.432], [4.05, 13.18, 20.433], [4.049, 16.151, 20.404], [4.044, 19.119, 20.474], [6.899, 7.219, 20.464], [6.899, 10.21, 20.415], [1.185, 13.178, 20.486], [1.19, 16.155, 20.439], [1.191, 19.126, 20.448], [4.047, 7.228, 22.596], [4.047, 10.202, 22.596], [4.047, 13.176, 22.596], [4.047, 16.15, 22.596], [4.047, 19.124, 22.596], [6.909, 7.228, 22.596], [6.909, 10.202, 22.596], [1.185, 13.176, 22.596], [1.185, 16.15, 22.596], [1.185, 19.124, 22.596], [2.616, 8.715, 22.596], [2.616, 11.689, 22.596], [2.616, 14.663, 22.596], [2.616, 17.637, 22.596], [5.478, 5.741, 22.596], [5.478, 8.715, 22.596], [5.478, 11.689, 22.596], [5.478, 14.663, 22.596], [5.478, 17.637, 22.596], [2.616, 5.741, 22.596], [2.616, 5.741, 24.709], [2.616, 8.715, 24.709], [2.616, 11.689, 24.709], [2.616, 14.663, 24.709], [2.616, 17.637, 24.709], [5.478, 5.741, 24.709], [5.478, 8.715, 24.709], [5.478, 11.689, 24.709], [5.478, 14.663, 24.709], [5.478, 17.637, 24.709], [4.047, 7.228, 24.709], [4.047, 10.202, 24.709], [4.047, 13.176, 24.709], [4.047, 16.15, 24.709], [4.047, 19.124, 24.709], [6.909, 7.228, 24.709], [6.909, 10.202, 24.709], [1.185, 13.176, 24.709], [1.185, 16.15, 24.709], [1.185, 19.124, 24.709]]}, "notes_on_the_results": {"warnings": ["The first layer has been pulled out of shape. For 1 of its 10 Ti, the nearest atom of the film's other layers is 2.81 Å away, against 2.11 Å as it was laid. Parting the film just behind that layer wasn't calculated."]}, "run_times": ["search of a film's placings with PET-MAD (176 atoms): 121 s on 16 vCPUs (AMD EPYC).", "r²SCAN+rVV10 relaxation of a slab, 5 runs (80 to 176 atoms): 63 to 1,002 s each on 16 vCPUs (AMD EPYC, Intel Xeon)."]}